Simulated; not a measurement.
{"formula": "VSbF10", "space_group": "P-1", "property": "relaxed structure and formation energy", "method": {"name": "r²SCAN+rVV10", "program": "dft", "known_error": "On crystals of molecules or chains in our tests, it missed measured formation enthalpies by 0.07 eV per atom and volumes by 3% on average; but in 131 F-rich crystals, r²SCAN+rVV10, mostly without a U, made every volume smaller than the measured one, by 6% on average. Its competing phases and elements may have used any of our builds. Put on one zero, their energies agreed within 0.13 meV per atom in nine of ten, but about one magnetic run in fifty ended in another state."}, "notes": ["DFT took every step of the relaxation. No distortion of lower symmetry was looked for, except any that an order of spins or orbitals brings, so the crystal may be unstable against one.", "The values with spin–orbit coupling rest on a further run, with no atom moved. All the others leave it out.", "The hull is built from a list of measured and predicted phases of these elements, in the same method. Most of those were relaxed by a learned potential and then loosely by DFT, which in a few left the potential's cell as it was.", "In our tests the cohesive energies of 22 transition metals missed by 0.4 eV per atom on average, and a compound carries its elements' errors in proportion.", "A label such as F1 counts that element's sites, in the structure's order.", "The formation energy is relative to bcc V, rhombohedral Sb and F₂ molecules.", "The gap of a halide in r²SCAN+rVV10 is typically 25 to 35% too narrow, by our tests."], "caution": "Some of these results are doubtful; see the notes after them.", "values": {"formation_energy_eV_per_atom": -2.705, "energy_above_hull_meV_per_atom": 0, "cohesive_energy_eV_per_atom": 4.09, "band_gap_eV": 3.01, "gap_is_direct": true, "least_direct_gap_eV": 3.01, "density_g_per_cm3": 3.52, "volume_Å3_per_atom": 14.28, "magnetic_order": "none", "formation_energy_with_spin_orbit_eV_per_atom": -2.701, "band_gap_with_spin_orbit_eV": 3.01, "least_direct_gap_with_spin_orbit_eV": 3.01, "dimensions_of_bonding": 1, "is_polar": false, "nearest_neighbours_Å": {"V–F": 1.68, "Sb–F": 1.86}, "neighbours": {"V": "6 F (4 at 1.68 to 1.72 and 2 at 2.08 to 2.09 Å) [VF₆ octahedron, uneven bonds, angles 78 to 101°]", "Sb": "6 F (3 at 1.86, 1 at 1.87 and 2 at 1.98 Å) [SbF₆ octahedron, angles 85 to 95°]", "F1, F2, F3 and F9": "1 V at 1.68 to 1.72 Å", "F4, F6, F8 and F10": "1 Sb at 1.86 to 1.87 Å", "F5 and F7": "1 Sb at 1.98 Å and 1 V at 2.08 to 2.09 Å (Sb–F–V 140 to 141°)"}, "shortest_distances_of_other_pairs_Å": {"V–Sb": 3.82}, "lowest_mixture_of_other_formulas": [{"formula": "SbF5", "space_group": "I4/m", "share_of_atoms": 0.5, "formation_energy_eV_per_atom": -2.438, "structure_is_by_analogy": true}, {"formula": "VF5", "space_group": "Pnma", "share_of_atoms": 0.5, "formation_energy_eV_per_atom": -2.949, "structure_is_from": "the Materials Project"}], "energy_above_that_mixture_meV_per_atom": -11}, "structure": {"cell": {"a": 5.493, "b": 7.071, "c": 9.345, "alpha": 84.1, "beta": 73.52, "gamma": 80.49}, "sites": [["V", "2i", 0.1543, 0.3897, 0.2385], ["Sb", "2i", 0.4564, 0.2426, 0.6972], ["F", "2i", -0.0107, 0.2687, 0.162], ["F", "2i", 0.0909, 0.2804, 0.4141], ["F", "2i", 0.1622, 0.5928, 0.1208], ["F", "2i", 0.2202, 0.0709, 0.7391], ["F", "2i", 0.1941, 0.4514, 0.6556], ["F", "2i", 0.276, 0.9357, 0.2644], ["F", "2i", 0.3155, 0.5578, 0.3474], ["F", "2i", 0.3511, 0.3269, 0.892], ["F", "2i", 0.455, 0.2809, 0.1666], ["F", "2i", 0.4407, 0.7886, 0.5079]], "relaxed_in": "r²SCAN+rVV10", "before_relaxation": {"source": "a guess, made by putting other elements into another crystal's structure, and relaxing or resizing it with learned potentials", "space_group": "P-1", "cell": {"a": 5.577, "b": 7.565, "c": 9.897, "alpha": 87.14, "beta": 74.68, "gamma": 80.29}, "sites": [["V", "2i", 0.133, 0.4222, 0.2239], ["Sb", "2i", 0.4862, 0.2192, 0.6999], ["F", "2i", 0.0079, 0.2711, 0.1541], ["F", "2i", 0.0465, 0.3641, 0.3976], ["F", "2i", 0.1473, 0.5852, 0.0939], ["F", "2i", 0.2295, 0.0833, 0.7147], ["F", "2i", 0.2326, 0.4395, 0.7146], ["F", "2i", 0.2537, 0.976, 0.3161], ["F", "2i", 0.27, 0.6149, 0.315], ["F", "2i", 0.4286, 0.2404, 0.8941], ["F", "2i", 0.4359, 0.3175, 0.179], ["F", "2i", 0.4595, 0.7435, 0.4934]]}}, "notes_on_the_results": {"notes": ["The crystal's relaxation moved far from the starting structure.", "Through its 6 F, V shares corners with 2 Sb. Through its 6 F, Sb shares corners with 2 V.", "The strongest bonds, judged by their lengths, form chains, and the shortest contact between those is F–F at 2.75 Å.", "Another structure of this formula, one built by analogy with a form of NbSbF₁₀, in space group P-1 too, is level with the crystal, and has nearly the same volume.", "No moments survive from a start with parallel spins.", "The band gap is direct, at Γ. The valence bands are as high at the zone-boundary point k = (0, 0, 0.5), to within 0.01 eV. Here k is in the reciprocal axes of the conventional cell."]}, "run_times": {"relaxation_and_ground_state": ["The learned potential PET-OMat, first guess at the structure, which DFT may not use (24 atoms): 13 s on 4 vCPUs (Intel Xeon).", "r²SCAN+rVV10 single point, 3 runs (24 atoms): from 7 s (24 k-points) to 15 s (24 k-points, spin-polarised) on 16 vCPUs (AMD EPYC), summing to 34 s.", "r²SCAN+rVV10 relaxation, 7 runs (24 atoms): from 9 s (32 k-points, 2 steps) to 46 s (32 k-points, 7 steps) on 16 vCPUs, summing to 2.4 min.", "r²SCAN+rVV10 single point with band energies, 2 runs (24 atoms, 32 k-points): 15 s (bands at 60 k-points) and 22 s (bands at 131 k-points) on 16 vCPUs (AMD EPYC).", "r²SCAN+rVV10+SOC single point with band energies (24 atoms, 24 k-points, bands at 12 k-points): 25 s on 16 vCPUs (AMD EPYC).", "Together these used 65 vCPU-minutes."]}}